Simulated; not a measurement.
{"formula": "CsCaUI6", "space_group": "P-31c", "property": "electric field gradients and quadrupole couplings", "method": {"name": "r²SCAN+U (U = 1 eV on uranium)", "program": "dft", "known_error": "In our tests on 74 crystals, none a known magnet or with a U, 83 quadrupole couplings lay typically 10% from the measured ones, but small ones can be far off, and in four salts with nearly degenerate d orbitals Fe's Mössbauer splittings were mostly 1.6 to 3 times too large."}, "notes": ["The gradients are for atoms at rest. Vzz is the tensor's principal value of largest size. A coupling is the size of eQVzz/h, for the isotope's tabulated quadrupole moment Q (Stone, IAEA, INDC(NDS)-0833, 2021).", "Spin–orbit coupling is left out, which can move the gradients at and beside U and I. In our tests it moved some heavy elements' by next to nothing, and Bi's in Bi₂Se₃ by over half.", "The gradients are those of the magnetic state, whose order, uneven filling of the orbitals or slight distortion can give a site a gradient or an asymmetry that the structure's symmetry forbids. Where it makes a site's atoms differ, the largest is given. An NQR line leaves out the hyperfine field of that order, which would split it.", "The remaining notes are on the crystal's structure and ground state.", "The ground state's moments on uranium are the spins alone, without the orbital moments that spin–orbit coupling brings. The real moments on uranium, and their order, may be quite different, or they may vanish.", "In our tests on UO₂, CeO₂ and CeF₃, the gap in r²SCAN+U was about 1 to 3 eV too narrow (against the measured gaps in Chen and Kaltsoyannis, J. Phys. Chem. C 126, 11426, 2022; Lukens et al., Chemical Science, 2023; and Itoh et al., Journal of Luminescence, 2009).", "With spin–orbit coupling a gap in r²SCAN+U is usually too narrow, so it needn't be nearer the real one than the gap without.", "r²SCAN+U can choose the wrong magnetic order, or give one to a crystal that really has none."], "caution": "The crystal's structure or ground state is in some doubt; see the notes after the results.", "structure": {"cell": {"a": 8.12, "c": 17.071}, "sites": [["Cs", "2b", 0, 0, 0], ["Ca", "2c", "1/3", "2/3", 0.25], ["U", "2d", "2/3", "1/3", 0.25], ["I", "12i", -0.0014, 0.3696, 0.6432]], "relaxed_in": "r²SCAN+U (U = 1 eV on uranium)", "starting_structure": "a calculated one from the Alexandria database"}, "values": {"sites": {"Cs": {"Vzz_1e21_V_per_m2": -2.22, "asymmetry": 0.0, "isotope": "133Cs", "quadrupole_coupling_size_MHz": 0.184, "highest_NQR_line_MHz": 0.039}, "Ca": {"Vzz_1e21_V_per_m2": -0.177, "asymmetry": 0.0, "isotope": "43Ca", "quadrupole_coupling_size_MHz": 0.174, "highest_NQR_line_MHz": 0.037}, "U": {"Vzz_1e21_V_per_m2": null}, "I": {"Vzz_1e21_V_per_m2": -11.9, "asymmetry": 0.42, "Vzz_axis": "at 87° to its shortest bond (to Ca)", "isotope": "127I", "quadrupole_coupling_size_MHz": 198, "highest_NQR_line_MHz": 57.4}}}, "ground_state": {"method": "r²SCAN+U", "program": "dft", "energy_above_hull_meV_per_atom": 15, "magnetic_order": "ferromagnetic", "kind_of_order_is_decided_in_this_method": false}, "notes_on_the_results": {"notes": ["In 10²¹ V/m², Vzz comes out as −1.4 (asymmetry 0.00) at U. That isn't given as a value, since the f shell may be partly filled, and this calculation can't be relied on for which of its orbitals are filled.", "By Löwdin's projections, I's p orbital along the axis of Vzz holds 1.86 electrons, and the two across it 1.76 each on average. These counts move charge from anions to cations, so they compare only between sites with like neighbours, and to about 0.03 electron. In our tests an imbalance of under 0.2 electron followed the gradient poorly.", "The remaining notes are on the crystal's structure and ground state.", "The magnetic order is undecided, since the lowest states are too close to rank with confidence. The spins lie 8.1 Å or more apart and hardly couple, so they would be paramagnetic at all but the lowest temperatures.", "The electrons with a U may settle in several states, and this is the lowest that a search found in this cell.", "The ground state's band edges weren't searched for again with spin–orbit coupling, so its gap with that may be too wide."]}, "run_times": {"this_property": ["r²SCAN+U single point with electric field gradients (18 atoms, 48 k-points, spin-polarised): 78 s on 16 vCPUs (Intel Xeon).", "r²SCAN+U single point (18 atoms, 48 k-points, spin-polarised): 59 s on 16 vCPUs (Intel Xeon).", "Together these used 37 vCPU-minutes."]}}